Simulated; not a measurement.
{"formula": "Ba2YGaTe5", "space_group": "Cmc2_1", "property": "point defect", "of": {"defect": "Ba vacancy", "site": ["Ba", "4a", 0, 0.1268, 0.3612]}, "method": {"name": "DD-RSH-CAM supercell at one k-point, with the atoms held where r²SCAN+rVV10 left them after a search in PBEsol, and corrected for its size", "program": "VASP 6.6.1, with our DFT code for the band gap and the permittivities, and pydefect 0.10.1 for the correction", "known_error": "This sort of defect wasn't checked systematically, but donors' levels deeper than 0.1 eV were 0.4 eV from measured ones on average, and anion vacancies' 0.2 eV."}, "notes": ["Charges from +4 to −2 were calculated, in a supercell of 54 atoms whose images lie 12.1 Å apart. There, at one mean-value k-point, away from Γ, VASP relaxed 40 defect structures with PBEsol, and then, with r²SCAN+rVV10, the best at each charge that the defect held. A relaxation stops, often at its first step in the second functional, once it is predicted to gain under 4 meV more in the first or 8 meV in the second, and that gain is counted. One that runs out of steps may have up to 50 meV left. The size correction (after Kumagai and Oba) uses a static permittivity of 13.4 to 14.4 by axis. Of two sites it is on the one that is lowest at a charge of −2, by 0.02 eV in PBEsol. Its other charges were started only there, and on another site its levels may differ.", "The remaining notes are on the crystal's structure and ground state.", "Without spin–orbit coupling, a narrow gap in r²SCAN+rVV10 of a compound of Sb, Te, Hg or Tl can be too wide as well as too narrow.", "With spin–orbit coupling a gap in r²SCAN+rVV10 is usually too narrow, so it needn't be nearer the real one than the gap without."], "caution": "Some of these results are doubtful; see the notes after them.", "structure": {"cell": {"a": 4.467, "b": 20.16, "c": 14.149}, "sites": [["Ba", "4a", 0, 0.1215, 0], ["Ba", "4a", 0, 0.1268, 0.3612], ["Y", "4a", 0, 0.204, 0.6625], ["Ga", "4a", 0, 0.4405, 0.2609], ["Te", "4a", 0, 0.0439, 0.653], ["Te", "4a", 0, 0.2969, 0.0175], ["Te", "4a", 0, 0.3126, 0.3168], ["Te", "4a", 0, 0.3518, 0.6795], ["Te", "4a", 0, 0.4984, 0.9207]], "relaxed_in": "r²SCAN+rVV10", "starting_structure": "a measured one from the Crystallography Open Database"}, "values": {"host_band_gap_eV": 1.35, "stable_charges": [2, 0, -2], "further_charges_may_be_stable": true, "transition_levels": [{"charges": "+2/0", "above_valence_band_eV": 0.44, "below_conduction_band_eV": 0.91}, {"charges": "0/-2", "above_valence_band_eV": 0.67, "below_conduction_band_eV": 0.68}]}, "ground_state": {"method": "r²SCAN+rVV10", "program": "our DFT code", "energy_above_hull_meV_per_atom": 0, "magnetic_order": "none"}, "notes_on_the_results": {"notes": ["VASP then ran DD-RSH-CAM on five of the defect's structures and on the perfect cell, with the atoms held. Those are the states that were stable in r²SCAN or might become so, and the hybrid hasn't tested any other charge. The valence-band top is the perfect cell's highest level, moved by r²SCAN's step from its k-point to the true top, and the gap of 1.3 eV is DD-RSH-CAM's by our DFT code. These values leave out spin–orbit coupling, which narrows the ground state's gap by 0.23 eV. DD-RSH-CAM's share of exact exchange falls from 100% at short range to 13% at long range, which is the inverse of the crystal's electronic permittivity, and is half way between at 0.4 Å.", "As the Fermi level rises through the gap, the defect's charge goes from +2 to 0, then −2. (+2/0) lies 0.44 eV above the valence-band top and 0.91 eV below the conduction-band bottom. It takes more than one electron at once, and there the charge +1 lies at most 0.44 eV higher (which is what a free hole adds to the charge of 0), so the size of any negative U isn't known. (0/−2) lies 0.67 eV above the valence-band top and 0.68 eV below the conduction-band bottom. It takes more than one electron at once (negative U), and there the charge −1 lies 0.12 eV higher.", "Counting from the valence-band top, the study from r²SCAN+rVV10's energies, in HSE06's gap of 1.1 eV, has (+2/0) at 0.28 eV; (0/−1) unsettled at 0.35 eV; (−1/−2) at 0.60 eV. That puts (+2/0) 0.80 eV and (−1/−2) 0.48 eV below HSE06's conduction-band bottom. That study's energy at a charge of −1 isn't plain r²SCAN's, whose self-interaction tends to spread a carrier. The trapped hole's energy is taken from its orbital, as calculated in the same structure without that carrier.", "At a charge of −2, its 7 nearest Te (at first 3.43 to 3.80 Å away) move by under 0.05 Å on average. At a charge of 0, one Te atom nearby moves 2.1 Å towards the site, and then has 1 Ga at 2.66 Å, 1 Te at 2.79 Å and 1 Ba at 3.51 Å. At a charge of +2, one Te atom nearby moves 4.3 Å, into the empty site, and then has 4 Te at 2.95 to 3.05 Å.", "With self-interaction taken out, the study in r²SCAN traps a hole 0.60 eV from the valence-band top, at a charge of −1. Methods can differ by half an eV or more on such a carrier, even on one structure.", "At a charge of +2 at least one starting structure didn't settle, or rearranged the whole cell, and is left out. At a charge of 0 or above, the vacancy's holes can bond the anions around it in many ways. So further starting structures brought those anions together, or moved one towards the empty site. The most promising new structures, if any, were also relaxed in r²SCAN+rVV10, and count where it finds them clearly lower. A still lower one isn't ruled out.", "At a charge of +2 it has in effect become Te on Ba's site beside a vacancy of Te. No barrier to that change was calculated, so a plain vacancy may persist, with other levels. Only the nearest neighbours are listed, so longer bonds may be left out."]}, "run_times": {"this_property": ["Our DFT code, r²SCAN DFPT permittivity and Born charges with their ground state (18 atoms, 81 k-points, further k-points of its own for the field's response): 3.2 min on 16 vCPUs (AMD EPYC).", "Our DFT code, RPA@r²SCAN dielectric matrix at one q-point with its ground state (18 atoms, 3 k-points, 2,658 empty bands, 100 eV screening cutoff): 8.6 min on 16 vCPUs (Intel Xeon).", "Our DFT code, DD-RSH-CAM single point (18 atoms, 24 k-points): 4.0 min on 32 vCPUs (AMD EPYC).", "Our DFT code, DD-RSH-CAM's screened stand-in single point with band energies (18 atoms, 24 k-points, bands at 1 k-point): 5.2 min on 32 vCPUs (AMD EPYC).", "Our DFT code, r²SCAN single point (18 atoms, 20 k-points): 29 s on 4 vCPUs (AMD EPYC).", "Our DFT code, r²SCAN single point (18 atoms, 81 k-points): 22 s on 16 vCPUs (AMD EPYC).", "Our DFT code, r²SCAN single point with band energies, 2 runs (18 atoms, 40 k-points): 23 s (bands at 16 k-points) and 54 s (bands at 66 k-points) on 16 vCPUs (AMD EPYC).", "Our DFT code, r²SCAN single point with band energies (18 atoms, 40 k-points, bands at 4 k-points): 37 s on 4 vCPUs (AMD EPYC 9R45).", "Our DFT code, HSE06 single point with band energies (18 atoms, 24 k-points, bands at 1 k-point): 4.0 min on 32 vCPUs (AMD EPYC).", "Our DFT code, r²SCAN DFPT Γ-point phonons, permittivity and Born charges with their ground state (18 atoms, 81 k-points, further k-points of its own for the field's response): 16 s on one H100 GPU.", "pydefect, finite-size charge corrections, 41 runs: 2 to 6 s each on 4 vCPUs, summing to 1.9 min.", "Its runs, timed or not, include those on the perfect crystal, and the semilocal search for the defect's structures."]}}